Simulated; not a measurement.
{"formula": "SrCuAl2Si", "space_group": "I4mm", "property": "orbital make-up of the electronic states", "method": {"name": "r²SCAN, with Löwdin's projections of the states", "program": "our DFT code", "known_error": "In our tests on 61 crystals, our DFT code and VASP agreed within 0.05 eV on a centre and 1 point on a share nine times in ten, but another choice of orbitals often changes a share by 10 to 60% of itself, and typically moves a centre by 0.1 eV, or by 0.3 for an early metal's d and 0.7 for a metal's p."}, "notes": ["Our DFT code projects the states on free atoms' orbitals, made orthogonal by Löwdin's method, and our own script averages over energy, so counts and shares are approximate.", "A shell's centre is the mean energy of the middle 80% of its filled states, over all its element's atoms, and its marks are the means around their 10% and 90% points. Its count includes its share of the bonds, so a formally empty shell has one too.", "Energies are from the Fermi level, and states are counted down to −12 eV, or −17 for Al 3p and Si 3p. A shell may have gaps between its marks, so its centre is a mean and needn't be a level. Weight in a distant band can pull a mark far out, and the centre too.", "Densities of states are of both spins, and are converged to about 5%, except beside narrow peaks and in dips. Those at the Fermi level are averaged over about 0.1 eV, so beside a steep edge they take in its tail.", "The rest of the states lies in shells that aren't named, such as most elements' outer s, or in no orbital, as between the atoms. Most metals' empty p shells aren't projected on, so their neighbours' counts and shares take in part of that weight.", "The empty d shell of Sr is projected on for the shares, and not for the counts.", "The d shell of Sr is wide enough to take in part of the neighbours' states, so its weight at the Fermi level can be too high."], "values": {"filled_shells": {"Cu 3d": {"electrons_per_atom": 9.7, "centre_eV": -3.7, "lower_mark_eV": -4.3, "upper_mark_eV": -2.9}, "Al 3p": {"electrons_per_atom": 2.4, "centre_eV": -3.49, "lower_mark_eV": -8.2, "upper_mark_eV": -0.8}, "Si 3p": {"electrons_per_atom": 3.3, "centre_eV": -3.03, "lower_mark_eV": -6.0, "upper_mark_eV": -1.0}}, "states_at_the_fermi_level_per_eV_per_atom": 0.24, "mean_states_per_eV_per_atom_in_ranges_from_the_fermi_level": {"−1.5 to 0 eV": 0.32, "−0.3 to 0 eV": 0.26, "0 to 0.3 eV": 0.21, "0 to 1.5 eV": 0.32}, "shares_at_the_fermi_level_percent": {"Al 3p": 40, "Sr 4d": 27, "Si 3p": 12, "Cu 3d": 5, "the rest": 16}, "states_at_the_fermi_level_per_eV_per_atom_of_its_element": {"Sr 4d": 0.32, "Cu 3d": 0.063, "Al 3p": 0.24, "Si 3p": 0.14}}, "structure": {"cell": {"a": 4.167, "c": 10.958}, "sites": [["Sr", "2a", 0, 0, 0], ["Cu", "2a", 0, 0, 0.3776], ["Al", "4b", 0, 0.5, 0.2514], ["Si", "2a", 0, 0, 0.6016]], "relaxed_in": "r²SCAN", "starting_structure": "a calculated one, made by putting other elements into a structure from the Materials Project or the Crystallography Open Database and relaxing it with the learned potential PET-OMat"}, "ground_state": {"method": "r²SCAN", "program": "our DFT code", "energy_above_hull_meV_per_atom": 0, "magnetic_order": "none"}, "notes_on_the_results": {"notes": ["Within 1.5 eV of the Fermi level the density of states, per eV and atom and averaged over about 0.1 eV, is highest (0.58) at +1.25 eV. Within 1.5 eV of the Fermi level it is lowest (0.19) at +0.30 eV."]}, "run_times": {"this_property": ["Our DFT code, r²SCAN single point with density of states, 2 runs (5 atoms, 9×9×9 k-mesh, 17×17×17 k-mesh for the density of states): 40 to 42 s each on 4 vCPUs (AMD EPYC).", "Of these, the runs added for the analysis of the shells (methods run: r²SCAN) used 2.8 vCPU-minutes.", "Of these, the runs added for the analysis of the Fermi level (methods run: r²SCAN) used 2.7 vCPU-minutes.", "A calculation may also rest on runs that weren't added for it."]}}